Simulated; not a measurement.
{"formula": "HfZn2Ge2", "space_group": "Cmcm", "property": "Bader charges", "method": {"name": "r²SCAN, with Bader's analysis of the density", "program": "our DFT code", "known_error": "In our tests on over 100 crystals, our DFT code's and VASP's mean charges of an element differed by 0.01 e in the median, and by about 0.3 e at most, in perchlorates, where our DFT code's match a calculation with all the electrons."}, "notes": ["Sites are numbered by element in the order of the structure's list, and are given only where an element's atoms differ by 0.05 e or more.", "A Bader charge is not an oxidation state: in a salt it's usually smaller, and in an alloy it also counts how the atoms share the space.", "Our own script averages the atoms' charges, and gives any maximum of the density on a bond between two like atoms of a non-metal or metalloid to those atoms.", "Electrons between the atoms, as in an electride, count as an atom's unless the density has a maximum there.", "The values leave out spin–orbit coupling."], "values": {"mean_charges_e": {"Hf": 1.52, "Zn": 0.03, "Ge": -0.79}, "charges_of_unlike_sites_e": {"Ge1": -0.99, "Ge2": -0.59}, "mean_basin_volumes_Å3": {"Hf": 14.3, "Zn": 14.0, "Ge": 19.7}}, "structure": {"cell": {"a": 3.787, "b": 22.762, "c": 3.785}, "sites": [["Hf", "4c", 0, 0.1557, 0.25], ["Zn", "4c", 0, 0.5432, 0.25], ["Zn", "4c", 0, 0.9579, 0.25], ["Ge", "4c", 0, 0.3766, 0.25], ["Ge", "4c", 0, 0.7501, 0.25]], "relaxed_in": "r²SCAN", "starting_structure": "a calculated one from the Alexandria database"}, "ground_state": {"method": "r²SCAN", "program": "our DFT code", "energy_above_hull_meV_per_atom": 27, "magnetic_order": "none"}, "run_times": {"this_property": ["Our DFT code, r²SCAN single point with Bader charges (10 atoms, 640 k-points): 38 s on 4 vCPUs (AMD EPYC)."]}}